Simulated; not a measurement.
{"formula": "BaAl3Ge3", "space_group": "Pm-3n", "property": "electric field gradients and quadrupole couplings", "method": {"name": "r²SCAN", "program": "dft", "known_error": "In our tests on 74 crystals, 83 quadrupole couplings of various elements lay typically 10% from the measured ones, and within 25% four times in five, though small ones can be far off."}, "notes": ["The gradients are for atoms at rest. Vzz is the tensor's principal value of largest size. A coupling is the size of eQVzz/h, for the isotope's tabulated quadrupole moment Q (Stone, IAEA, INDC(NDS)-0833, 2021)."], "caution": "Some of these results are doubtful; see the notes after them.", "values": {"sites": {"Ba": {"Vzz_1e21_V_per_m2": 0.0}, "Al": {"Vzz_1e21_V_per_m2": -1.31, "asymmetry": 0.0, "Vzz_axis": "along ⟨100⟩", "isotope": "27Al", "quadrupole_coupling_size_MHz": 4.64, "highest_NQR_line_MHz": 1.39}, "Ge": {"Vzz_1e21_V_per_m2": 3.73, "asymmetry": 0.0, "isotope": "73Ge", "quadrupole_coupling_size_MHz": 17.7, "highest_NQR_line_MHz": 2.95}}}, "structure": {"cell": {"a": 7.057}, "sites": [["Ba", "2a", 0, 0, 0], ["Al", "6c", 0.25, 0, 0.5], ["Ge", "6d", 0.25, 0.5, 0]], "relaxed_in": "r²SCAN", "starting_structure": "a calculated one from the Alexandria database"}, "ground_state": {"method": "r²SCAN", "program": "dft", "energy_above_hull_meV_per_atom": 74, "magnetic_order": "none"}, "notes_on_the_results": {"notes": ["At Al, a coarser mesh of k-points changes the gradient by 6%.", "Among the atoms of Al, Vzz lies along 3 different directions.", "By Löwdin's projections, Al's p orbital along the axis of Vzz holds 0.64 electrons, and the two across it 0.64 each on average. These counts move charge from anions to cations, so they compare only between sites with like neighbours, and to about 0.03 electron. In our tests an imbalance of under 0.2 electron followed the gradient poorly.", "At Ge, a coarser mesh of k-points may change the gradient by up to a quarter, or by 0.04 × 10²¹ V/m² where it is small."]}, "run_times": {"this_property": ["r²SCAN single point with electric field gradients (14 atoms, 9×9×9 k-mesh): 7 s on 16 vCPUs (AMD EPYC).", "r²SCAN single point with electric field gradients (14 atoms, 256 k-points): 8 s on 4 vCPUs (AMD EPYC).", "r²SCAN single point (14 atoms, 256 k-points): 23 s on 4 vCPUs (Intel Xeon).", "Together these used 3.9 vCPU-minutes."]}}